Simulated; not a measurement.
{"formula": "PtAg2Au", "space_group": "C2/m", "property": "orbital make-up of the electronic states", "method": {"name": "r²SCAN, with Löwdin's projections of the states", "program": "our DFT code", "known_error": "In our tests on 61 crystals, our DFT code and VASP agreed within 0.05 eV on a centre and 1 point on a share nine times in ten, but another choice of orbitals often changes a share by 10 to 60% of itself, and typically moves a centre by 0.1 eV, or by 0.3 for an early metal's d and 0.7 for a metal's p."}, "notes": ["Our DFT code projects the states on free atoms' orbitals, made orthogonal by Löwdin's method, and our own script averages over energy, so counts and shares are approximate.", "A shell's centre is the mean energy of the middle 80% of its filled states, over all its element's atoms, and its marks are the means around their 10% and 90% points. Its count includes its share of the bonds, so a formally empty shell has one too.", "Energies are from the Fermi level, and states are counted down to −12 eV. A shell may have gaps between its marks, so its centre is a mean and needn't be a level. Weight in a distant band can pull a mark far out, and the centre too.", "Densities of states are of both spins, and are converged to about 5%, except beside narrow peaks and in dips. Those at the Fermi level are averaged over about 0.1 eV, so beside a steep edge they take in its tail.", "These states are calculated without spin–orbit coupling, which would split Au 5d and Pt 5d."], "caution": "Some of these results are doubtful; see the notes after them.", "values": {"filled_shells": {"Pt 5d": {"electrons_per_atom": 9.2, "centre_eV": -2.51, "lower_mark_eV": -5.4, "upper_mark_eV": -0.9}, "Ag 4d": {"electrons_per_atom": 9.9, "centre_eV": -4.66, "lower_mark_eV": -6.2, "upper_mark_eV": -2.8}, "Au 5d": {"electrons_per_atom": 9.7, "centre_eV": -4.41, "lower_mark_eV": -6.2, "upper_mark_eV": -2.2}}, "states_at_the_fermi_level_per_eV_per_atom": 0.34, "mean_states_per_eV_per_atom_in_ranges_from_the_fermi_level": {"−1.5 to 0 eV": 0.66, "−0.3 to 0 eV": 0.35, "0 to 0.3 eV": 0.34, "0 to 1.5 eV": 0.28}, "shares_at_the_fermi_level_percent": {"Pt 5d": 33, "Au 5d": 12, "Ag 4d": 6, "the rest": 49}, "states_at_the_fermi_level_per_eV_per_atom_of_its_element": {"Pt 5d": 0.46, "Ag 4d": 0.043, "Au 5d": 0.16}}, "structure": {"cell": {"a": 9.6, "b": 2.876, "c": 4.909, "beta": 100.36}, "sites": [["Pt", "2a", 0, 0, 0], ["Ag", "4i", 0.2524, 0, 0.7535], ["Au", "2d", 0, 0.5, 0.5]], "relaxed_in": "r²SCAN", "starting_structure": "a calculated one from the Alexandria database"}, "ground_state": {"method": "r²SCAN", "program": "our DFT code", "energy_above_hull_meV_per_atom": 29, "magnetic_order": "none"}, "notes_on_the_results": {"notes": ["Within 1.5 eV of the Fermi level the density of states, per eV and atom and averaged over about 0.1 eV, is highest (1.52) at the lower end of that range. Within 1.5 eV of the Fermi level it is lowest (0.24) at +0.80 eV.", "The rest of the states lies in shells that aren't named, such as most elements' outer s, or in no orbital, as between the atoms. At the Fermi level it is so large that the named shells are a poor description. Most metals' empty p shells aren't projected on, so their neighbours' counts and shares take in part of that weight."]}, "run_times": {"this_property": ["Our DFT code, r²SCAN single point with density of states (4 atoms, 1,352 k-points, 8,064-point k-mesh for the density of states): 33 s on 16 vCPUs (AMD EPYC)."]}}